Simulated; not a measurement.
{"formula": "NaCuZrCl6", "space_group": "P-31c", "property": "refractive index and optical absorption", "method": {"name": "r²SCAN+rVV10 by independent particles, moved to HSE06's gap, without excitons, local fields, phonons or spin–orbit coupling", "program": "dft", "known_error": "In our tests on 54 crystals with direct gaps over 1.2 eV, it missed the refractive index measured below the gap by 3% on average, while Abbe numbers were about a quarter too high, and absorption near the edge was often only half the measured."}, "notes": ["The onsets share the error of HSE06's gap. In our tests on nine compounds of Cu with an early transition metal, HSE06 was usually too wide, by 0.3 eV on average, and in two such oxides of Ag it was within 0.25.", "Coordinates of k are in the reciprocal axes of the conventional cell.", "The remaining notes are on the crystal's structure and ground state.", "r²SCAN binds monovalent Cu in halides too weakly against divalent Cu and the metal, by 0.3 to 0.5 eV for each Cu atom in our tests against measurement. So it makes the real CuCl, CuBr and CuI unstable, and halides with less Cu too stable.", "r²SCAN+rVV10 puts Cu's and Ag's filled d levels too high, so such a compound's gap is typically 1 to 2 eV too narrow, and can close."], "caution": "Some of these results are doubtful; see the notes after them.", "values": {"refractive_index_at_long_wavelengths": 1.91, "electronic_permittivity": 3.65, "refractive_index_at_589_nm": 2.02, "refractive_index_at_589_nm_by_polarisation": {"across c": 2.08, "along c": 1.89}, "birefringence_at_long_wavelengths": 0.102, "birefringence_at_589_nm": 0.187, "abbe_number": null, "onset_of_direct_absorption_at_1_per_μm_eV": 2.72, "onset_above_band_gap_eV": 0.02, "onset_of_direct_absorption_at_10_per_μm_eV": 2.74, "direct_absorption_at_589_nm_per_μm": 0, "efficiency_of_an_ideal_solar_cell_0.5_μm_thick_by_direct_absorption_percent": 7.1}, "structure": {"cell": {"a": 6.343, "c": 12.128}, "sites": [["Na", "2b", 0, 0, 0], ["Cu", "2c", "1/3", "2/3", 0.25], ["Zr", "2d", "2/3", "1/3", 0.25], ["Cl", "12i", 0.0044, 0.3564, 0.6326]], "relaxed_in": "r²SCAN+rVV10", "starting_structure": "a calculated one from the Alexandria database"}, "ground_state": {"method": "r²SCAN+rVV10", "program": "dft", "energy_above_hull_meV_per_atom": 30, "magnetic_order": "none"}, "notes_on_the_results": {"notes": ["Every transition is moved up by 1.41 eV, which makes the least direct gap 2.72 eV, as in HSE06. That is also its band gap, to within 0.02 eV.", "The transition across r²SCAN+rVV10's least direct gap, at a point near k = (0.43, 0.14, 0.33), is weak: its Kane energy 2|p|²/m is 0.04 eV, as a mean over polarisations (0.06 across c and 0.01 along c). Several states lie at each end, and the Kane energy is summed over those at one end. No transition at that point up to 3.0 eV higher has a mean Kane energy of 1 eV. But absorption is strong just above that gap, so the transition across the least direct gap doesn't describe the edge.", "The polarisations' onsets lie close together: their spread, from where one reaches 1 per μm to where all do, is 0.02 eV.", "Up to 10 eV, the mean ε₂, smoothed by 0.1 eV, has 7 peaks, of which the lowest in energy and the most prominent are 2.4 at 2.8 eV, 1.3 at 3.6 eV, 3.7 at 5.9 eV and 5.0 at 9.0 eV.", "The mean index rises by 0.2093 from 656 to 486 nm, for an Abbe number of 4.9, which doesn't count, since the crystal absorbs at or near those wavelengths.", "Sunlight (AM1.5G) offers 4.0 mA/cm² above the band gap of 2.70 eV, of which a film 500 nm thick on a mirror, with no reflection at its front, absorbs 3.2. With only the radiative loss of a perfect absorber with that gap, a film's efficiency would be 7.1%. That is as uncertain as the absorption near the edge.", "The shift exceeds the gap that it corrects, so the strength of the absorption near the edge is uncertain."]}, "run_times": {"this_property": ["HSE06 single point with band energies (18 atoms, 48 k-points, bands at 5 k-points): 76 s on 16 vCPUs (Intel Xeon).", "r²SCAN+rVV10 single point with independent-particle optics (18 atoms, 48 k-points, 171 bands, k·p interpolation between the k-points): 84 s on 4 vCPUs (Intel Xeon).", "r²SCAN+rVV10 single point with independent-particle optics (18 atoms, 48 k-points, 1 k-point for the optics, 37 empty bands): 65 s on 4 vCPUs (Intel Xeon).", "Together these used 30 vCPU-minutes."]}}